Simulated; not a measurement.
{"formula": "Eu2CdAs2", "space_group": "Cmc2_1", "property": "surface energy and work function", "of": {"face": "(0 0 1)", "terminations": ["Eu, with Eu at 1.16 Å and As at 1.53 Å beneath it as cut", "Cd, with As at 0.74 Å beneath it as cut"]}, "method": {"name": "r²SCAN+rVV10 on a slab", "program": "dft", "known_error": "In our r²SCAN tests on four faces of Fe and Ni, work functions were 0.25 to 1.0 eV too low, and Fe's mean surface energy matched measurement; other magnets' are untested."}, "notes": ["The slab was started in the crystal's magnetic order, and no other was tried at the face.", "The surface stress is rough: in our test on one face of a metal, it went from 0.8 to 1.9 N/m with the mesh and the thickness.", "The moments are sizes, for each element's outermost atoms, however deep those lie. Each is within a sphere whose radius is about 0.4 of its atom's shortest bond, so a change in that bond at the face changes the value by that alone.", "The cut breaks 8.2 Eu–As (3.09 to 3.10 Å), 5.5 Eu–Cd (3.32 Å), 5.5 Eu–Eu (3.74 to 3.81 Å) and 2.7 Cd–As (2.77 Å) bonds per nm², for the two new faces together.", "The slab's two sides differ, so its energy and stress are their means, and any pair of numbers is in the order of the terminations.", "The slab is bare and stoichiometric. A learned potential (PET-OMat) chose its cut and starting positions, from which r²SCAN+rVV10 relaxed it, with its middle held. A reconstruction may have been missed, and no other thickness was tried.", "The remaining notes are on the crystal's structure and ground state.", "r²SCAN can make the volume of a compound of divalent Eu 5% too small."], "caution": "The crystal's structure or ground state is in some doubt; see the notes after the results.", "values": {"mean_surface_energy_J_per_m2": 0.83, "work_function_eV": [2.64, 3.77], "mean_tensile_surface_stress_averaged_over_directions_N_per_m": 0.1, "outer_atoms_move_out_from_slab_middle_A": [{"Eu": 0.03}, {"Cd": -0.51}], "moment_within_spheres_of_topmost_atoms_μB": [{"Eu": 6.91}, {"Eu": 6.76}], "their_moment_within_spheres_in_the_crystal_μB": [{"Eu": 6.81}, {"Eu": 6.85}]}, "structure": {"cell": {"a": 4.386, "b": 16.641, "c": 7.298}, "sites": [["Eu", "4a", 0, 0.0332, 0], ["Eu", "4a", 0, 0.2008, 0.341], ["Cd", "4a", 0, 0.4016, 0.1616], ["As", "4a", 0, 0.1787, 0.7628], ["As", "4a", 0, 0.4361, 0.7906]], "relaxed_in": "r²SCAN+rVV10", "starting_structure": "a measured one from the Crystallography Open Database", "slab": {"atoms": 20, "thickness_A": 14.6, "surface_cell": {"a": 4.39, "b": 8.6, "gamma": 104.8}}}, "ground_state": {"method": "r²SCAN+rVV10", "program": "dft", "energy_above_hull_meV_per_atom": 0, "magnetic_order": "ferromagnetic"}, "notes_on_the_results": {"notes": ["Another cut of this face gives 0.88 J/m², as the mean of its two sides.", "The remaining notes are on the crystal's structure and ground state.", "Its volume ends 5% smaller than in the measured structure from which it began, which is beyond the usual error.", "r²SCAN puts europium's filled 4f states too high, which often closes a gap, and then makes its magnetic order unreliable. In that functional the crystal's electrons nearly fill whole bands, so the real one may well be a semiconductor.", "r²SCAN+rVV10 can choose the wrong magnetic order in a metal."]}, "run_times": {"this_property": ["The learned potential PET-OMat, first guess at the structure, which DFT may not use (10 atoms): 13 s on 4 vCPUs (AMD EPYC).", "The learned potential PET-OMat, screening and relaxations of candidate slabs, 3 runs (at most 96 atoms): from 24 s (1 face) to 2.6 min (13 faces) on 16 vCPUs, summing to 3.9 min.", "r²SCAN+rVV10 relaxation in a fixed cell, 4 runs (spin-polarised, cell with vacuum): from 2.2 min (50 atoms, 15 k-points, 5 steps) to 19 min (40 atoms, 25 k-points, 8 steps) on 16 vCPUs, summing to 28 min.", "r²SCAN+rVV10 single point, 8 runs (spin-polarised): from 57 s (10 atoms, 819 k-points) to 5.8 min (20 atoms, 441 k-points) on 16 vCPUs, summing to 24 min.", "Together these used 15 vCPU-hours.", "These runs were for 4 cuts of its faces together."]}}